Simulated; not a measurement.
{"series": "H2O* → OH* + H* on MnP-type RhSi(011)", "what_changes": "the layer that covers the face", "about": "These values are gathered from the members' own records, and the series may have further members that aren't given here. A pair of members is compared in the methods that have both. The methods disagree on it if two put it in opposite orders, each by more than any stated margin, and it's otherwise too close to tell if one is within that margin. Signs are counted likewise. A percentage is null where the mean size is within the margin. Agreement between methods doesn't show that they're right.", "quantities": [{"quantity": "the top above the free molecule, in eV", "methods_and_checks": ["Plane-wave PAW DFT. rev-vdW-DF2 made the structures and vibrations, from starts that learned potentials proposed, and r²SCAN+rVV10, optB88-vdW and RPBE are single points on those structures. optB88-vdW is close kin to rev-vdW-DF2, so their agreement shows little. RPBE has no dispersion, so it binds large fragments too weakly, to the slab and to each other. A star marks what is adsorbed. Energies are electronic, with no zero-point energy unless they say so. PET-MAD ran with D3 dispersion. A covered cell keeps its whole layer, and no barrier to getting through that is counted. Against 15 barriers of small molecules on Ru, Rh, Ir and NiAl, derived from measurements (three are those of functionals that match molecular beams, one of them RPBE), the mean absolute error was 0.41 eV (46% of the mean size) in rev-vdW-DF2, 0.50 (55%) in r²SCAN+rVV10, 0.35 (39%) in optB88-vdW and 0.16 (18%) in RPBE. On average rev-vdW-DF2 put the 7 from the gas 0.56 eV (77%) too low, the 5 splittings on the surface 0.29 eV (31%) too low and the 3 recombinations 0.28 eV (22%) too high. In rev-vdW-DF2, 29 differences between them of over 0.2 eV (0.87 on average) were 58% off, and 86% had the right sign. So rev-vdW-DF2 missed our pass mark (0.2 eV and 25%, with differences under 50% off and 85% right in sign). RPBE met it. Trends between faces are barely tested. No measured case had a halogen, a precursor or a large ligand, or was on Mo or a silicide. That check is of clean faces. Among spectators only two values were checked, water's binding among O on Ru and CO's barrier to burning among O on Rh (with 0.44 of a layer, against the measured 0.5), and the mean absolute error was 0.18 eV (20% of the mean size) in rev-vdW-DF2, 0.33 (37%) in r²SCAN+rVV10, 0.18 (21%) in optB88-vdW and 0.27 (30%) in RPBE. These are too few for a pass."], "members": [{"member": "none", "rev-vdW-DF2": -0.36, "r²SCAN+rVV10": -0.46, "optB88-vdW": -0.31, "RPBE": 0.1}, {"member": "Si*, 20 in the cell, or 12.6 a nm²", "note": "Its own record lists doubts. ", "rev-vdW-DF2": -0.28, "r²SCAN+rVV10": -0.44, "optB88-vdW": -0.27, "RPBE": 0.25}], "agreement": {"margin": 0.05, "all methods but RPBE": {"on_each_member's_sign": {"agree": 2, "disagree": 0}, "on_each_pair's_order": {"agree": 0, "disagree": 0, "too_close_to_tell": 1}}, "all methods": {"on_each_member's_sign": {"agree": 0, "disagree": 2}, "on_each_pair's_order": {"agree": 0, "disagree": 0, "too_close_to_tell": 1}}, "r²SCAN+rVV10 against rev-vdW-DF2": {"on_each_member's_sign": {"agree": 2, "disagree": 0}, "on_each_pair's_order": {"agree": 0, "disagree": 0, "too_close_to_tell": 1}, "mean_difference": -0.13, "mean_absolute_difference_as_percent_of_the_mean_size": 40.6, "mean_absolute_difference_in_changes_between_members_as_percent_of_their_mean_size": 75.0}, "optB88-vdW against rev-vdW-DF2": {"on_each_member's_sign": {"agree": 2, "disagree": 0}, "on_each_pair's_order": {"agree": 0, "disagree": 0, "too_close_to_tell": 1}, "mean_difference": 0.03, "mean_absolute_difference_as_percent_of_the_mean_size": 9.4, "mean_absolute_difference_in_changes_between_members_as_percent_of_their_mean_size": 50.0}, "RPBE against rev-vdW-DF2": {"on_each_member's_sign": {"agree": 0, "disagree": 2}, "on_each_pair's_order": {"agree": 1, "disagree": 0}, "mean_difference": 0.495, "mean_absolute_difference_as_percent_of_the_mean_size": 154.7, "mean_absolute_difference_in_changes_between_members_as_percent_of_their_mean_size": 87.5}}}]}